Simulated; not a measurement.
{"formula": "Co7Ge4", "space_group": "P-6m2", "property": "electric field gradients and quadrupole couplings", "method": {"name": "r²SCAN", "program": "dft", "known_error": "In our tests on 74 crystals, none a known magnet or with a U, 83 quadrupole couplings lay typically 10% from the measured ones, but small ones can be far off, and in four salts with nearly degenerate d orbitals Fe's Mössbauer splittings were mostly 1.6 to 3 times too large."}, "notes": ["The gradients are for atoms at rest. Vzz is the tensor's principal value of largest size. A coupling is the size of eQVzz/h, for the isotope's tabulated quadrupole moment Q (Stone, IAEA, INDC(NDS)-0833, 2021). A site's number counts its element's sites in the structure's order.", "The gradients are those of the magnetic state, whose order, uneven filling of the orbitals or slight distortion can give a site a gradient or an asymmetry that the structure's symmetry forbids. Where it makes a site's atoms differ, the largest is given. An NQR line leaves out the hyperfine field of that order, which would split it.", "The remaining notes are on the crystal's structure and ground state.", "r²SCAN puts the magnetic metals Cr, Fe and Co too low in energy beside many of their compounds, so one that has been made can seem unstable, most of all where that element is among its competing phases.", "r²SCAN can give a metal moments that are too large, or that the real one lacks, and can choose the wrong order."], "caution": "Some of these results are doubtful; see the notes after them.", "values": {"sites": {"Co1": {"Vzz_1e21_V_per_m2": 2.81, "asymmetry": 0.39, "Vzz_axis": "along c (towards a neighbouring Ge)", "isotope": "59Co", "quadrupole_coupling_size_MHz": 28.6, "highest_NQR_line_MHz": 6.03}, "Co2": {"Vzz_1e21_V_per_m2": -1.45, "asymmetry": 0.64, "Vzz_axis": "at right angles to c", "isotope": "59Co", "quadrupole_coupling_size_MHz": 14.7, "highest_NQR_line_MHz": 3.01}, "Co3": {"Vzz_1e21_V_per_m2": -3.45, "asymmetry": 0.29, "Vzz_axis": "at 23° to its shortest bond (to Co)", "isotope": "59Co", "quadrupole_coupling_size_MHz": 35.1, "highest_NQR_line_MHz": 7.45}, "Co4": {"Vzz_1e21_V_per_m2": 2.34, "asymmetry": 0.0, "Vzz_axis": "at 69° to its shortest bond (to Ge)", "isotope": "59Co", "quadrupole_coupling_size_MHz": 23.8, "highest_NQR_line_MHz": 5.09}, "Ge1": {"Vzz_1e21_V_per_m2": 12.3, "asymmetry": 0.06, "isotope": "73Ge", "quadrupole_coupling_size_MHz": 58.4, "highest_NQR_line_MHz": 9.73}, "Ge2": {"Vzz_1e21_V_per_m2": -9.17, "asymmetry": 0.21, "isotope": "73Ge", "quadrupole_coupling_size_MHz": 43.5, "highest_NQR_line_MHz": 7.22}, "Ge3": {"Vzz_1e21_V_per_m2": 9.97, "asymmetry": 0.12, "isotope": "73Ge", "quadrupole_coupling_size_MHz": 47.3, "highest_NQR_line_MHz": 7.87}}}, "structure": {"cell": {"a": 3.963, "c": 9.906}, "sites": [["Co", "1a", 0, 0, 0], ["Co", "2h", "1/3", "2/3", 0.1284], ["Co", "2h", "1/3", "2/3", 0.3818], ["Co", "2i", "2/3", "1/3", 0.2651], ["Ge", "1e", "2/3", "1/3", 0], ["Ge", "1f", "2/3", "1/3", 0.5], ["Ge", "2g", 0, 0, 0.242]], "relaxed_in": "r²SCAN", "starting_structure": "a calculated one from the Alexandria database"}, "ground_state": {"method": "r²SCAN", "program": "dft", "energy_above_hull_meV_per_atom": 115, "magnetic_order": "antiferromagnetic", "kind_of_order_is_decided_in_this_method": false}, "notes_on_the_results": {"notes": ["By Löwdin's projections, Co1's d orbitals hold 8.08 electrons, and dxy + dx²−y² − (dxz + dyz)/2 − dz² is +0.03, with z along the axis of Vzz; Co3's d orbitals hold 7.72 electrons, and dxy + dx²−y² − (dxz + dyz)/2 − dz² is −0.02, with z along the axis of Vzz; Co4's d orbitals hold 8.06 electrons, and dxy + dx²−y² − (dxz + dyz)/2 − dz² is +0.02, with z along the axis of Vzz. These counts move charge from anions to cations, so they compare only between sites with like neighbours, and to about 0.03 electron. A positive imbalance makes Vzz more positive, but uneven p orbitals, which aren't counted, often outweigh it.", "At Ge1, Ge2 and Ge3, a coarser mesh of k-points may change the gradient by up to a quarter, or by 0.04 × 10²¹ V/m² where it is small.", "The remaining notes are on the crystal's structure and ground state.", "The magnetic order is undecided, since the lowest states are too close to rank with confidence.", "In its magnetic order, a distortion strains the crystal by up to 0.8% and shifts atoms by up to 0.03 Å, which is averaged out in the structure that is given."]}, "run_times": {"this_property": ["r²SCAN single point with electric field gradients, 2 runs (22 atoms, spin-polarised): 2.6 min (336 k-points) and 3.9 min (700 k-points) on 16 vCPUs (AMD EPYC).", "r²SCAN single point (22 atoms, 490 k-points, spin-polarised): 3.4 min on 16 vCPUs (AMD EPYC).", "Together these used 2.6 vCPU-hours."]}}